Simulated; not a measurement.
{"fragment": "H2", "formula": "H2", "covered_by": "Al*, 16 in the cell, or 13.8 a nm²", "face": "Al₃Sc(111)", "about": "Part of a network of reactions for the thermal atomic layer deposition of Al3Sc on itself. The slab was cut from the crystal at rev-vdW-DF2's lattice (a = 4.094 Å), and is 7.3 Å thick, with its lowest 50% of atoms held and Al and Sc outermost. In rev-vdW-DF2 it had the lowest surface energy of 9 endings of 5 low-index faces that aren't polar, each in its smallest cell, at chemical potentials midway between those of the film's equilibria with its two neighbouring solids. In rev-vdW-DF2's tests of this slab with Cl, CO and an adatom, a finer k-mesh than the energies' moved an energy of adsorption by up to 0.03 eV (2.3%), a wider cell (where the site was the same) by 0.04 eV (2.8%), and more held layers by 0.11 eV (7.6%), where the percentages are of those energies' mean size.", "method": "Plane-wave PAW DFT in our DFT code. rev-vdW-DF2 made the structures and vibrations, from starts that learned potentials proposed, and r²SCAN+rVV10, optB88-vdW and RPBE are single points on those structures. optB88-vdW is close kin to rev-vdW-DF2, so their agreement shows little. RPBE has no dispersion, so it binds large fragments too weakly, to the slab and to each other. A star marks what is adsorbed. Energies are electronic, with no zero-point energy unless they say so. PET-MAD ran with D3 dispersion. The slab is Al48Sc16, with its lowest 32 atoms held, in a cell of 1.16 nm² by 27.5 Å, with a dipole correction. Its k-mesh is 2×2 shifted for structures and 3×3 shifted for energies, which are extrapolated from a Gaussian smearing of 0.2 eV. Each energy had a search for lower electronic states. rev-vdW-DF2's also tested for a magnet, and the other methods have spin only where it found one. In a bond or a structure the slab's atoms are marked (s) and the layer's (l), and z is from the slab's highest atom under the layer alone. Atoms count as bonded within 1.22 times the sum of their covalent radii plus 0.1 Å, and hollows of different stacking aren't told apart. Wavenumbers are with the slab held still, so by the reduced mass the stretch of a bond to one of its atoms is too low, by up to about half where that atom is much the lighter. The layer is held still too, so the stretch of a heavy atom's bond to one of its light atoms can be several times too low. The layer serves as the surface. Its atoms stay near their places in the lowest arrangement found in which all touch the slab, and none of the slab's moves by over about 1.8 Å. Each energy is taken against that layer alone. Whatever the equation names is added to the whole layer. Whether such a layer would form, or last at a process's temperature, isn't tested here.", "the_layer_alone_in_rev-vdW-DF2": {"copies_by_their_bonds": {"Al to 2 Al and 1 Sc": 12, "Al to 3 Al": 4}, "contacts_of_bonding_length_between_copies": {"Al–Al": 48}}, "known_errors": ["Against 9 binding energies of H, O and small molecules on Ru, Rh and Ir, derived from measurements, the mean absolute error was 0.33 eV (29% of the mean size) in rev-vdW-DF2, 0.49 (43%) in r²SCAN+rVV10, 0.33 (29%) in optB88-vdW and 0.29 (25%) in RPBE. In rev-vdW-DF2, all of them were too strong. RPBE's error is mostly that of NH₃ and two alkanes, which it binds too weakly or not at all. In rev-vdW-DF2, 7 differences between them of over 0.2 eV (0.61 on average) were 25% off, and 100% had the right sign. So rev-vdW-DF2 missed our pass mark (0.2 eV and 25%, with differences under 50% off and 85% right in sign). Trends between faces are barely tested. No measured case had a halogen, a precursor or a large ligand, or was on Mo or a compound.", "That check is of clean faces. Among spectators only two values were checked, water's binding among O on Ru and CO's barrier to burning among O on Rh (with 0.44 of a layer, against the measured 0.5), and the mean absolute error was 0.18 eV (20% of the mean size) in rev-vdW-DF2, 0.33 (37%) in r²SCAN+rVV10, 0.18 (21%) in optB88-vdW and 0.27 (30%) in RPBE. These are too few for a pass.", "A lower arrangement may exist. A fragment that is no step's reactant has seldom had such a start.", "Of 161 random states and tops on covered faces, a search twice as long from another seed found one lower by over 0.1 eV for 29 (18%), by 1.12 eV at most, and only a higher one for 25. It found one for 1 of the 2 that had none.", "In 14 random cases with no spin in the narrower cells, VASP's r²SCAN+rVV10 gave the saddles' heights over their two ends within 0.008 eV of this program's on average (1.0% of their mean size), and 0.04 eV at worst."], "search": "The learned potential PET-MAD relaxed 40 starts, and then 16 changes to the lowest. The starts brought the free molecule down onto the layer, so a lower form may lie behind a barrier. Another learned potential relaxed the lowest again, with more starts. DFT relaxed 4 of the proposed structures.", "reaction": "H2(g) → H2*", "its_energy_eV": {"covered": {"rev-vdW-DF2": -0.05, "r²SCAN+rVV10": -0.04, "optB88-vdW": -0.05, "RPBE": 0.01, "range": "0.06 eV, of values near zero (0.01 eV without RPBE)", "signs": "too near zero to tell"}, "clean": {"rev-vdW-DF2": -0.28, "r²SCAN+rVV10": -0.3, "optB88-vdW": -0.27, "RPBE": -0.09}}, "rise_from_the_clean_face_eV": {"rev-vdW-DF2": 0.23, "r²SCAN+rVV10": 0.26, "optB88-vdW": 0.21, "RPBE": 0.09, "range": "0.17 eV, 86% of their mean size (0.05 eV without RPBE)", "signs": "agree"}, "in_rev-vdW-DF2": {"bonded": "no bond to the slab", "bonded_on_the_clean_face": "H to 1 Sc (×2)", "bonds_to_the_slab_Å": "none, and the nearest contact is 3.45 Å", "own_bonds_Å": {"H1–H2": 0.75}, "bader_charge_e": -0.02, "bader_charges_e": {"H1": -0.0, "H2": -0.01}, "work_function_eV": {"the_layer_alone": 4.29, "with_it": 4.28}, "wavenumbers_cm-1": "46i 47 85 95 127 4269", "structure_Å": "H1 0.00 0.00 6.38; H2 0.29 -0.08 5.69"}, "notes": ["H2* is bound differently on the clean face (H to 1 Sc (×2)), so the two faces' values are of unlike states."], "run_times": ["a search for a fragment's layers with the learned potential PET-MAD (84 atoms): 1,716 s on 16 vCPUs (AMD EPYC).", "anneals by molecular dynamics, and relaxations with a learned potential, and not DFT (80 atoms): 52 s on one shared H100.", "relaxations with a learned potential, and not DFT, 2 runs (80 to 82 atoms): 1 to 3 s each on one shared H100.", "rev-vdW-DF2 relaxation of a slab in our DFT code, 7 runs (80 to 82 atoms): 39 to 185 s each on 16 vCPUs (AMD EPYC, Intel Xeon).", "rev-vdW-DF2 single point on a slab in our DFT code, with a search for lower electronic states, 4 runs (80 to 82 atoms): 17 to 259 s each on 16 vCPUs (AMD EPYC).", "a search for a fragment's poses with the learned potential PET-MAD (82 atoms): 168 s on 16 vCPUs (Intel Xeon).", "r²SCAN+rVV10 single point on a slab in our DFT code, with a search for lower electronic states, 2 runs (80 to 82 atoms): 89 to 192 s each on 16 vCPUs (AMD EPYC, Intel Xeon).", "optB88-vdW single point on a slab in our DFT code, with a search for lower electronic states, 2 runs (80 to 82 atoms): 38 to 52 s each on 16 vCPUs (AMD EPYC, Intel Xeon).", "RPBE single point on a slab in our DFT code, with a search for lower electronic states, 2 runs (80 to 82 atoms): 31 to 34 s each on 16 vCPUs (AMD EPYC, Intel Xeon).", "rev-vdW-DF2 force constants of an adsorbate by finite differences in our DFT code (82 atoms): 149 s on 16 vCPUs (AMD EPYC)."]}